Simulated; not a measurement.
{"formula": "Cu3Ni(OH)6Br2", "space_group": "R-3m", "property": "refractive index and optical absorption", "method": {"name": "r²SCAN+U by independent particles, moved to HSE06's gap, without excitons, local fields, phonons or spin–orbit coupling", "program": "dft", "known_error": "We have no test on magnets, and in our tests on 54 other crystals with direct gaps over 1.2 eV, it missed the refractive index measured below the gap by 3% on average."}, "notes": ["The onsets share the error of HSE06's gap. In our tests on 44 magnetic insulators of 3d metals, HSE06 missed the measured gap, mostly an edge of absorption, by 0.7 eV on average, and was usually too wide.", "The remaining notes are on the crystal's structure and ground state.", "A non-collinear magnetic order, of which none was calculated, may be lower.", "r²SCAN+U can choose the wrong magnetic order, or give one to a crystal that really has none."], "caution": "Some of these results are doubtful; see the notes after them.", "values": {"refractive_index_at_long_wavelengths": 1.88, "electronic_permittivity": 3.54, "refractive_index_at_589_nm": 1.94, "refractive_index_at_589_nm_by_polarisation": {"across c": 1.97, "along c": 1.88}, "birefringence_at_long_wavelengths": 0.075, "birefringence_at_589_nm": 0.103, "abbe_number": 19, "onset_of_direct_absorption_at_1_per_μm_eV": 3.43, "onset_above_band_gap_eV": 0.09, "onset_of_direct_absorption_at_10_per_μm_eV": 3.76, "direct_absorption_at_589_nm_per_μm": 0, "efficiency_of_an_ideal_solar_cell_0.5_μm_thick_by_direct_absorption_percent": 1.5}, "structure": {"cell": {"a": 6.983, "c": 13.986}, "sites": [["Cu", "9d", 0.5, 0, 0.5], ["Ni", "3a", 0, 0, 0], ["O", "18h", 0.1225, 0.8775, 0.1068], ["H", "18h", 0.1366, 0.8634, 0.5872], ["Br", "6c", 0, 0, 0.3126]], "relaxed_in": "r²SCAN+U (U = 2.4 eV on Ni)", "starting_structure": "a calculated one from the Open Quantum Materials Database"}, "ground_state": {"method": "r²SCAN+U", "program": "dft", "energy_above_hull_meV_per_atom": 0, "magnetic_order": "antiferromagnetic"}, "notes_on_the_results": {"notes": ["Every transition is moved up by 2.20 eV, which makes the least direct gap 3.42 eV, as in HSE06. The band gap in HSE06 is 3.34 eV, and without phonons nothing is absorbed between the two.", "The transition across r²SCAN+U's least direct gap is weak: its Kane energy 2|p|²/m is 0.01 eV, as a mean over polarisations (0.02 across c and 0.00 along c). That is summed over the 2 transitions within about 0.03 eV of the lowest. No transition at that point up to 3.0 eV higher has a mean Kane energy of 1 eV.", "The polarisations' onsets lie close together: their spread, from where one reaches 1 per μm to where all do, is 0.04 eV.", "Up to 10 eV, the mean ε₂, smoothed by 0.1 eV, has peaks of 2.0 at 5.0 eV and 1.8 at 7.7 eV.", "The shift exceeds the gap that it corrects, so the strength of the absorption near the edge is uncertain. Where that absorption is strong, the index is uncertain too, even at long wavelengths. In a magnet one shift for all transitions is crude, and those within an ion's own shell, which colour many such crystals, are missing. Its magnetic order, with its orbitals, has less symmetry than the given structure, and so adds to any difference between polarisations. Domains, or warmth, would average that part out.", "The order of its spins splits polarisations that the given structure makes alike, so the spread of the onsets is unsure, and the birefringence may owe something to that order.", "The remaining notes are on the crystal's structure and ground state.", "In its magnetic order, a distortion strains the crystal by up to 0.2% and shifts atoms by up to 0.02 Å, which is averaged out in the structure that is given.", "The crystal has moments on Cu, which has no U, and in our tests on such compounds the gap in r²SCAN+U was typically a third of HSE06's."]}, "run_times": {"this_property": ["HSE06 single point with band energies (36 atoms, 24 k-points, bands at 6 k-points, spin-polarised): 6.2 min on 16 vCPUs (Intel Xeon).", "r²SCAN+U single point with independent-particle optics (36 atoms, 108 k-points, 233 bands, k·p interpolation between the k-points, spin-polarised): 4.1 min on 16 vCPUs (Intel Xeon).", "r²SCAN+U single point with independent-particle optics (36 atoms, 108 k-points, 1 k-point for the optics, 54 empty bands, spin-polarised): 4.1 min on 16 vCPUs (Intel Xeon).", "Together these used 3.9 vCPU-hours."]}}